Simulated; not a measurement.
{"formula": "BeGeAs2", "space_group": "I-42d", "property": "point defect", "of": {"defect": "As vacancy"}, "method": {"name": "HSE06 supercell at one k-point, with the atoms held where r²SCAN left them after a search in PBEsol, and corrected for its size", "program": "VASP 6.6.1, with our DFT code for the band gap and the permittivities, our DFT code for the step to the valence-band top, and pydefect 0.10.1 for the correction", "known_error": "Seven anion vacancies' levels were 0.5 eV from measured ones on average. Any check of this hybrid's levels against measurement, here or in the notes, used r²SCAN's step from the supercell's highest filled level to the valence-band top. None was repeated with the hybrid's own step, which is used here. That step is calculated in our DFT code, and is taken to be the same in VASP."}, "notes": ["Charges from +3 to −1 were calculated, in a supercell of 48 atoms whose images lie 10.1 Å apart. There, at one mean-value k-point, away from Γ, VASP relaxed twelve defect structures with PBEsol, and then, with r²SCAN, the best at each charge that the defect held. A relaxation stops, often at its first step in the second functional, once it is predicted to gain under 4 meV more in the first or 8 meV in the second, and that gain is counted. One that runs out of steps may have up to 50 meV left. The size correction (after Kumagai and Oba) uses a static permittivity of 12.1 to 12.3 by axis."], "structure": {"cell": {"a": 5.4, "c": 10.849}, "sites": [["Be", "4a", 0, 0, 0], ["Ge", "4b", 0, 0, 0.5], ["As", "8d", 0.2217, 0.25, 0.125]], "relaxed_in": "r²SCAN", "starting_structure": "a calculated one from the Materials Project"}, "values": {"host_band_gap_eV": 1.3, "stable_charges": [1, 0, -1], "transition_levels": [{"charges": "+1/0", "above_valence_band_eV": 0.16, "below_conduction_band_eV": 1.13}, {"charges": "0/-1", "above_valence_band_eV": 0.6, "below_conduction_band_eV": 0.7}]}, "ground_state": {"method": "r²SCAN", "program": "our DFT code", "energy_above_hull_meV_per_atom": 0, "magnetic_order": "none"}, "notes_on_the_results": {"notes": ["VASP then ran HSE06 on three of the defect's structures and on the perfect cell, with the atoms held. Those are the states that were stable in r²SCAN or might become so, and the hybrid hasn't tested any other charge. The valence-band top is the perfect cell's highest level, moved by HSE06's own step from its k-point to the true top, and the gap of 1.3 eV is HSE06's by our DFT code. The step from the perfect cell's highest filled level to the valence-band top is 0.67 eV, by two HSE06 runs in our DFT code on r²SCAN's structures: the perfect supercell at its one k-point, and the crystal's own cell on a k-mesh. Having only one k-point shifts that level, usually downwards through the exact exchange, and counting the step from it cancels that error.", "As the Fermi level rises through the gap, the defect's charge goes from +1 to 0, then −1. (+1/0) lies 0.16 eV above the valence-band top and 1.13 eV below the conduction-band bottom. (0/−1) lies 0.60 eV above the valence-band top and 0.70 eV below the conduction-band bottom.", "Counting from the valence-band top, the study from r²SCAN's energies, in the same gap, has (+1/0) at 0.12 eV; (0/−1) at 0.58 eV.", "At a charge of +1, its 2 nearest Be (at first 2.26 Å away) move about 0.4 Å outwards, and its 2 nearest Ge (at first 2.43 Å away) move about 0.2 Å inwards. At a charge of 0, with one unpaired electron and 47% of the atoms' spin on two Ge, its 2 nearest Be (at first 2.26 Å away) move about 0.35 Å outwards, and its 2 nearest Ge (at first 2.43 Å away) move about 0.3 Å inwards. At a charge of −1, its 2 nearest Be (at first 2.26 Å away) move about 0.3 Å outwards, and its 2 nearest Ge (at first 2.43 Å away) move about 0.35 Å inwards.", "The remaining notes are on the crystal's structure and ground state.", "At its size, the gap in r²SCAN is typically 20 to 40% too narrow, by our tests, and can be under half the real one."]}, "run_times": {"this_property": ["Our DFT code, r²SCAN single point (8 atoms, 75 k-points): 8 s on 4 vCPUs (AMD EPYC).", "Our DFT code, HSE06 single point with band energies (8 atoms, 5×5×5 k-mesh, bands at 4 k-points): 63 s on 16 vCPUs (AMD EPYC).", "Our DFT code, r²SCAN single point with band energies (8 atoms, 147 k-points, bands at 4 k-points): 8 s on 4 vCPUs (AMD EPYC).", "Our DFT code, r²SCAN DFPT Γ-point phonons, permittivity and Born charges with their ground state (8 atoms, 147 k-points, 8×8×8 k-mesh for the density and further k-points of its own for the field's response): 3.5 min on 4 vCPUs (Intel Xeon 6975P-C).", "pydefect, finite-size charge corrections, 13 runs: 2 to 4 s each on 4 vCPUs, summing to 38 s.", "Our DFT code, HSE06 single point of the perfect supercell for the step to the valence-band top (48 atoms, 1 k-point): 16 s on 16 vCPUs (Intel Xeon).", "Our DFT code, HSE06 single point with band edges for the step to the valence-band top (8 atoms, 125 k-points): 17 s on 16 vCPUs (Intel Xeon).", "Its runs, timed or not, include those on the perfect crystal, and the semilocal search for the defect's structures."]}}